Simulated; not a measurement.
{"formula": "Y8P4Se3", "space_group": "C2/m", "property": "orbital make-up of the electronic states", "method": {"name": "r²SCAN, with Löwdin's projections of the states", "program": "our DFT code", "known_error": "In our tests on 61 crystals, our DFT code and VASP agreed within 0.05 eV on a centre and 1 point on a share nine times in ten, but another choice of orbitals often changes a share by 10 to 60% of itself, and typically moves a centre by 0.1 eV, or by 0.3 for an early metal's d and 0.7 for a metal's p."}, "notes": ["Our DFT code projects the states on free atoms' orbitals, made orthogonal by Löwdin's method, and our own script averages over energy, so counts and shares are approximate.", "A shell's centre is the mean energy of the middle 80% of its filled states, over all its element's atoms, and its marks are the means around their 10% and 90% points. Its count includes its share of the bonds, so a formally empty shell has one too.", "Energies are from the Fermi level, and states are counted down to −17 eV. A shell may have gaps between its marks, so its centre is a mean and needn't be a level. Weight in a distant band can pull a mark far out, and the centre too.", "Densities of states are of both spins, and are converged to about 5%, except beside narrow peaks and in dips. Those at the Fermi level are averaged over about 0.1 eV, so beside a steep edge they take in its tail.", "The rest of the states lies in shells that aren't named, such as most elements' outer s, or in no orbital, as between the atoms. Most metals' empty p shells aren't projected on, so their neighbours' counts and shares take in part of that weight.", "The d shell of Y is wide enough to take in part of the neighbours' states, so its weight in the filled states and at the Fermi level can be too high.", "These states are calculated without spin–orbit coupling, which would split Se 4p."], "values": {"filled_shells": {"Y 4d": {"electrons_per_atom": 2.1, "centre_eV": null, "lower_mark_eV": null, "upper_mark_eV": -0.4}, "P 3p": {"electrons_per_atom": 4.0, "centre_eV": -3.21, "lower_mark_eV": -4.4, "upper_mark_eV": -2.4}, "Se 4p": {"electrons_per_atom": 4.6, "centre_eV": -4.91, "lower_mark_eV": -5.8, "upper_mark_eV": -3.6}}, "states_at_the_fermi_level_per_eV_per_atom": 0.43, "mean_states_per_eV_per_atom_in_ranges_from_the_fermi_level": {"−1.5 to 0 eV": 0.27, "−0.3 to 0 eV": 0.35, "0 to 0.3 eV": 0.39, "0 to 1.5 eV": 0.48}, "shares_at_the_fermi_level_percent": {"Y 4d": 85, "P 3p": 5, "Se 4p": 4, "the rest": 6}, "states_at_the_fermi_level_per_eV_per_atom_of_its_element": {"Y 4d": 0.69, "P 3p": 0.081, "Se 4p": 0.076}}, "structure": {"cell": {"a": 11.349, "b": 11.371, "c": 8.03, "beta": 134.87}, "sites": [["Y", "4g", 0, 0.2441, 0], ["Y", "4h", 0, 0.2427, 0.5], ["Y", "4i", 0.236, 0, 0.4844], ["Y", "4i", 0.242, 0, 0.9897], ["P", "2a", 0, 0, 0], ["P", "2c", 0, 0, 0.5], ["P", "4e", 0.25, 0.25, 0], ["Se", "2d", 0, 0.5, 0.5], ["Se", "4f", 0.25, 0.25, 0.5]], "relaxed_in": "r²SCAN", "starting_structure": "a calculated one from the Alexandria database"}, "ground_state": {"method": "r²SCAN", "program": "our DFT code", "energy_above_hull_meV_per_atom": 41, "magnetic_order": "none"}, "notes_on_the_results": {"notes": ["Part of Y 4d lies far down, among the s bands, which pull its lower mark down to −9.1 eV, and can pull its centre too, which comes out at −3.25 eV, so neither is given as a value.", "Within 1.5 eV of the Fermi level the density of states, per eV and atom and averaged over about 0.1 eV, is highest (0.78) at the upper end of that range. Unaveraged, it is under 0.002, as in a gap or a very light band, from about −1.62 to −1.37 eV."]}, "run_times": {"this_property": ["Our DFT code, r²SCAN single point with density of states (15 atoms, 6×6×6 k-mesh, 1,200-point k-mesh for the density of states): 69 s on 16 vCPUs (AMD EPYC)."]}}